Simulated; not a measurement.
{"title": "A matched pair for the selective deposition of Ru: Ru(PhEt)(Et-chd), with Hacac as the inhibitor, on Cu(111) and on SiOCH", "precursor": "Ru(PhEt)(Et-chd) [(1-ethyl-1,4-cyclohexadiene)(ethylbenzene)ruthenium]", "inhibitor": "Hacac [acetylacetone (enol)]", "co-reactant": "H₂ [hydrogen]", "series": ["Selective deposition: each precursor, after Hacac [acetylacetone (enol)], on two surfaces. The first is bare Cu(111), and the second is methylated amorphous SiO₂ (a model of SiOCH), with 2.8 Si–CH₃ and 1.4 OH per nm²", "Selective deposition: Ru(PhEt)(Et-chd) [(1-ethyl-1,4-cyclohexadiene)(ethylbenzene)ruthenium], after each inhibitor, on two surfaces. The first is bare Cu(111), and the second is methylated amorphous SiO₂ (a model of SiOCH), with 2.8 Si–CH₃ and 1.4 OH per nm²"], "method": "Plane-wave PAW DFT, on periodic slabs. Learned potentials quenched any glass and proposed the poses and paths, and r²SCAN+rVV10 refined the lowest, so it gives the structures, bond lengths and charges. The other functionals' energies are single points on those structures, with hybrids only where the slab has a gap. A lower pose or path may exist, and only a few sorts of first reaction were searched. On a layer those were up to three sorts at what is left of the surface, and one attack on the inhibitor.", "known_errors": "Such calculations failed our test of whether they predict a measured selectivity. A kinetic rule, which we fixed beforehand, turned their energies into a call of growth on one surface, on the other, or with no selectivity. It was right for 22 of 50 published cases (44%), where always saying “no selectivity” is right for 25. Of the 25 selective cases it got 6 and had 3 backwards, and it called 9 of the other 25 selective. Where all the functionals agreed it was right for 19 of 38. On 24 further cases it got 11, as does that same guess. This tests the slabs, the energies and that rule together, and says nothing of any one energy's accuracy. The simpler comparisons of rates that are given here weren't tested themselves, and neither they nor the methods' agreement should be read as a forecast of whether or where a film grows. Each surface is one small, ideal patch, which is taken to stay as it is. A rate is that of the most reactive site that was found, however scarce, so a face with few such sites can seem as reactive as one with many. Steps, grain boundaries, dirt, later reactions, the precursor's decomposition in the gas and the growth of nuclei are left out, so a ratio of first steps' rates isn't a film's selectivity. This method's transition states missed our check against measurements: r²SCAN+rVV10 put 18 of 19, mostly of small molecules on silicon and metals, lower against the gas than experiments do, and was off by 0.38 eV on average (76% of their mean size, or 3.7 decades in a rate at 250 °C), and rev-vdW-DF2 by 0.30 eV (59%). A second check judged r²SCAN+rVV10's mean errors by pass marks that we fixed beforehand. Its measurements are mostly of small molecules, and its desorptions mostly of weakly bound ones, near 200 K. The 55 free-energy barriers to desorption from metals were 22% off, mostly too high, which passes, but is no better than guessing one value for all (rev-vdW-DF2 was 30% off, mostly too low, and misses). Without Au and Ag r²SCAN+rVV10's error is 32%, which would miss. The 31 on bare oxides and graphite were 18% off, which passes (rev-vdW-DF2 was 29% off, and misses). The 20 prefactors of desorption were 1.5 decades off, mostly too high, which only just passes, but is no better than guessing one value for all. The 16 free-energy barriers to a first reaction on metals were 26% off, mostly too low, which misses (rev-vdW-DF2 was 26% off, mostly too low, and misses). The 14 free-energy barriers to a layer's decomposition on metals were 51% off, mostly too high, which misses, and is no better than guessing one value for all (rev-vdW-DF2 was 50% off, and misses). The worst was four times too high, in a perfect layer that left its fragments no free site, and 3 more layers gave no value. The 10 chances that a precursor reacts at a collision were 4.2 decades off, too high in 8, which misses, and is no better than guessing one value for all (rev-vdW-DF2 was 4.0 decades off, too high in 8, and misses). About half of those references are our estimates from the dose that saturates a face, whereas the calculation is for its best site. The 12 chances that H₂ or CH₄ reacts at a collision with a metal were 1.6 decades off, too high in 12, which passes (rev-vdW-DF2 was 1.0 decades off, too high in 10, and passes). The 43 full layers' densities were 27% off, which misses. On metals the outcome was right for 42 of 43 molecules that react on heating, and 18 of 27 that leave whole, which misses. Another 5 of its slowest cases hadn't ended. No rate was checked for a precursor of Mo, Ru or Hf, on a native oxide, or for any precursor on a layer. The SiOCH slab may not be in its lowest form. ", "definitions": "Energies are electronic ones, in eV, with no zero-point term. A binding energy, a top and a reaction energy count from the surface and the molecule apart, and are negative where they lie lower. A reaction's top is its highest saddle, or what stands in for one, and its products may lie higher still. Its barrier is that top above the whole molecule's bound state, as it's given. No barrier was searched between that state and the gas or a path's start, so the desorption barrier is taken as the binding's size. A reaction's values are those of the site where its path was followed, and its product may lie lower at another. A table of the fastest reaction's rates takes each method's own fastest at each temperature. But on a layer each reaction's way in from the gas was followed too, and gives the top where it's the harder step. A layer's loss counts from the intact layer, with any co-reactant apart. It's that of one of the better-held molecules, so a weaker one may go sooner, and the last ones later. A method that has no value for it is given r²SCAN+rVV10's in the fates. Those and the uptakes are a freshly dosed layer's, before any co-reactant. A star marks what is bound to the surface, and ·H a molecule or ligand that has taken up a hydrogen.", "rates": {"about": "Rates are by transition-state theory, from each named method's energies on r²SCAN+rVV10's structures, with a value for each temperature. The spread is the range of the methods' logarithms. rev-vdW-DF2 and optB88-vdW are close kin, so their agreement shows little. Gases are ideal, with their translation, rigid rotation, symmetry number and spin. Calculated vibrations are r²SCAN+rVV10's harmonic ones, of the whole molecule and of the surface's light atoms that it engages. A small imaginary one counts as real, and any under 50 cm⁻¹ is raised to that. Vibrations from the clean face are r²SCAN+rVV10's harmonic ones for the same sort of state without the inhibitor, so they leave out any entropy that crowding takes. Estimated vibrations come from a rule of ours, which turns a gas's rigid motions into soft vibrations and is fitted to calculated ones, so their prefactors are only typical ones. On 919 calculated states, most of them outside that fit, it misses the free energy's thermal part by 12% on average (about 13-fold in a rate at 280 °C), and by far more with bulky ligands, so it's shifted to match a like calculated state where there is one. For a bulky precursor that is bonded or reacting on an insulator's layer, that shift instead comes from fits of ours to how tightly its structure is held, made on about 4,000 calculated states. With each face left out in turn, they miss those states' thermal part by 5% on average (about threefold in a rate at 250 °C). They're less sure in the most crowded states, and at a top that is no saddle. On a conductor's layer the same fits are used, and are less sure, since they were made on insulators. They're corrected there by half of their mean miss on the clean face, for that precursor or else for others. Every site is taken to cover 0.2 nm², to match the calculated one, to ignore its neighbours and to trap each molecule that strikes it while it's empty. Desorption follows from that by detailed balance. “At once” marks a constant over kT/h, about 10¹³ s⁻¹, where this theory fails and no spread is given. A reaction's rate is how fast an unreacted site is converted for good, if that were its only reaction. A product can fall back until its by-product leaves, or until a further step uses it up, which is assumed to take a second. Only the time that a site spends unreacted is counted, so a rate can exceed that step's. A layer's group that leaves as a molecule counts as lost only once it's in the gas. An H atom that splits off an arriving molecule on a metal is assumed not to return. The rate includes the wait for a molecule, so it can't exceed the collisions, and methods that all reach that limit may still differ on the barrier. Tunnelling, other conformers and a weakly bound molecule's free gliding are left out, so the spread isn't the whole error. These are single steps on an ideal face, and not rates of growth.", "celsius": [150, 250, 350], "pressures_Pa": {"precursor": 10, "inhibitor": 100, "co-reactant": 100}}, "surfaces": {"Cu(111)": {"is": "bare Cu(111)", "work_function_eV": {"r²SCAN+rVV10": 4.94}}, "SiOCH": {"is": "methylated amorphous SiO₂ (a model of SiOCH), with 2.8 Si–CH₃ and 1.4 OH per nm²", "note": "This is one patch of 1.5 nm² of one glass, whose sites differ from each other and from other patches'. It has strained small rings, and hollows about 5 Å deep. Its methyls are all on top, where a real low-k film also has them inside, and often pores.", "slab's_band_edges_from_the_vacuum_eV": {"r²SCAN+rVV10": {"highest_filled": -7.73, "lowest_empty": -1.43}, "HSE06-D3(BJ)": {"highest_filled": -8.57, "lowest_empty": -1.24}}}}, "precursor_on_the_clean_surfaces": {"Cu(111)": {"cell": "1.48 nm², 108 atoms before the gas, 3×3 k-points and 510 eV", "whole_molecule": {"held_by": "no bond or hydrogen bond, going by distances", "shortest_distances_Å": {"its H to the face's Cu": 1.99}, "bader_charge_of_the_bound_molecule_e": 0.04, "binding_energy_eV": {"r²SCAN+rVV10": -1.29, "rev-vdW-DF2": -0.93, "optB88-vdW": -1.11, "spread": "0.36 eV (28%)"}, "vibrations": "calculated", "desorption": {"log10_prefactor_per_second_at_250_C": 17.7, "log10_rate_constant_per_second": {"r²SCAN+rVV10": [2.9, 5.8, 7.7], "rev-vdW-DF2": [7.2, 9.3, 10.6], "optB88-vdW": [5.1, 7.5, 9.1], "spread": [4.3, 3.5, 2.9]}}}, "fastest_reaction_by_r²SCAN+rVV10_at_250_C": {"equation": "Ru(PhEt)(Et-chd) → Ru(PhEt)* + Et-chd*", "doubts": ["Some of these results are doubtful; see the notes after them."], "sort": "scission of its Ru–Et-chd bond", "lengths_at_its_top_Å": {"Ru–C, parting": 2.18}, "bader_charge_of_the_gas's_atoms_at_its_end_e": 0.18, "reaction_energy_eV": {"r²SCAN+rVV10": -1.99, "rev-vdW-DF2": -1.41, "optB88-vdW": -1.74, "spread": "0.58 eV (29%)"}, "vibrations": "calculated", "log10_prefactor_per_second_at_250_C": 14.5, "notes_on_the_results": {"doubts": ["One of its bonds parts where no saddle was located, so its saddle is that of another stage.", "Its saddle is very loose, or another motion's."]}}, "other_reactions": [{"equation": "Ru(PhEt)(Et-chd) → Ru(Et-chd)* + PhEt*", "doubts": ["Some of these results are doubtful; see the notes after them."], "r²SCAN+rVV10": {"reaction_energy_eV": -1.65}, "notes_on_the_results": {"doubts": ["Its saddle is very loose, or another motion's."]}}, {"equation": "Ru(PhEt)(Et-chd) → C₁₆H₂₁Ru* + H*, by C–H scission", "doubts": ["Some of these results are doubtful; see the notes after them."], "r²SCAN+rVV10": {"reaction_energy_eV": -0.73}, "notes_on_the_results": {"doubts": ["Another proposed path, which might be lower, came to nothing in DFT."]}}, {"equation": "Ru(PhEt)(Et-chd) → RuC₈H₁₂* + C₈H₁₀*", "doubts": ["Its top is the highest structure on the lowest way through all that DFT's search calculated, and may be no true saddle.", "Some of these results are doubtful; see the notes after them."], "r²SCAN+rVV10": {"reaction_energy_eV": -1.7}, "notes_on_the_results": {"doubts": ["Its reaction energy is that of a lower form of the product, to which no way was calculated."]}}]}}, "inhibitor_on_the_clean_surfaces": {"Cu(111)": {"cell": "0.88 nm², 64 atoms before the gas, 4×4 k-points and 540 eV", "whole_molecule": {"held_by": "no bond or hydrogen bond, going by distances", "shortest_distances_Å": {"its O to the face's Cu": 2.33}, "bader_charge_of_the_bound_molecule_e": -0.06, "binding_energy_eV": {"r²SCAN+rVV10": -0.81, "rev-vdW-DF2": -0.54, "optB88-vdW": -0.69, "spread": "0.27 eV (33%)"}, "vibrations": "calculated", "desorption": {"log10_prefactor_per_second_at_250_C": 16.5, "log10_rate_constant_per_second": {"r²SCAN+rVV10": [7.9, 9.5, 10.6], "rev-vdW-DF2": [11.1, 12.2, 12.8], "optB88-vdW": [9.3, 10.7, 11.6], "spread": [3.2, 2.7, 2.2]}}}, "fastest_reaction_by_r²SCAN+rVV10_at_250_C": {"equation": "Hacac → acac* + H*, by O–H scission", "doubts": ["Some of these results are doubtful; see the notes after them."], "sort": "scission of its O–H bond", "lengths_at_its_top_Å": {"O–H, parting": 1.39}, "bader_charge_of_the_gas's_atoms_at_its_end_e": -1.04, "reaction_energy_eV": {"r²SCAN+rVV10": -1.01, "rev-vdW-DF2": -0.4, "optB88-vdW": -0.54, "spread": "0.61 eV (60%)"}, "vibrations": "calculated", "log10_prefactor_per_second_at_250_C": 12.7, "notes_on_the_results": {"doubts": ["By r²SCAN+rVV10 at 250 °C its H could return within a second, so its rate holds only if that H is carried off.", "Its reaction energy is that of a lower form of the product, to which no way was calculated."]}}, "other_reactions": [{"equation": "Hacac → C₅H₇O₂* + H*, by C–H scission", "r²SCAN+rVV10": {"reaction_energy_eV": -0.78}}]}, "SiOCH": {"cell": "1.45 nm², 109 atoms before the gas, 1×1 k-points and 540 eV", "whole_molecule": {"held_by": "1 hydrogen bond between its O and the face's H", "shortest_distances_Å": {"its O to the face's H": 1.67}, "bader_charge_of_the_bound_molecule_e": 0.04, "binding_energy_eV": {"r²SCAN+rVV10": -0.84, "rev-vdW-DF2": -0.79, "optB88-vdW": -1.01, "HSE06-D3(BJ)": -0.89, "ωB97M-V": -0.87, "spread": "0.22 eV (26%)"}, "vibrations": "calculated", "desorption": {"log10_prefactor_per_second_at_250_C": 17.5, "log10_rate_constant_per_second": {"r²SCAN+rVV10": [8.8, 10.5, 11.6], "rev-vdW-DF2": [9.4, 11.0, 12.0], "optB88-vdW": [6.8, 8.9, 10.3], "HSE06-D3(BJ)": [8.2, 10.0, 11.2], "ωB97M-V": [8.5, 10.2, 11.4], "spread": [2.6, 1.7]}}}, "fastest_reaction_by_r²SCAN+rVV10_at_250_C": {"equation": "OH* + Hacac → acac* + H₂O", "doubts": ["Its top is the highest structure on the lowest way through all that DFT's search calculated, and may be no true saddle.", "Some of these results are doubtful; see the notes after them."], "sort": "condensation of its O–H with the face's O–H group", "lengths_at_its_top_Å": {"O–H, parting": 2.33, "Si–O, parting": 2.37, "H–O, forming": 0.98, "Si–O, forming": 1.65}, "reaction_energy_with_the_by_product_in_the_gas_eV": {"r²SCAN+rVV10": 0.31, "rev-vdW-DF2": 0.36, "optB88-vdW": 0.1, "HSE06-D3(BJ)": 0.22, "ωB97M-V": 0.09, "spread": "0.27 eV (87%)"}, "the_same_with_the_product_settled_to_a_lower_form_which_the_rates_do_not_use_eV": {"r²SCAN+rVV10": 0.0, "rev-vdW-DF2": 0.05, "optB88-vdW": -0.13, "HSE06-D3(BJ)": -0.03, "ωB97M-V": -0.12, "spread": "0.18 eV"}, "desorption_barrier_of_the_by_product_eV": {"r²SCAN+rVV10": 0.28, "rev-vdW-DF2": 0.21, "optB88-vdW": 0.26, "HSE06-D3(BJ)": 0.23, "ωB97M-V": 0.26, "spread": "0.07 eV (25%)"}, "vibrations": "calculated", "log10_prefactor_per_second_at_250_C": 11.7, "notes_on_the_results": {"doubts": ["An approximate top stands in for its transition state, so its rate is rough."]}}, "other_reactions": [{"equation": "Hacac → acac* + H*, by O–H scission, opening one of the face's Si–O bonds", "r²SCAN+rVV10": {"reaction_energy_eV": -1.02}, "notes_on_the_results": {"doubts": ["A path with a saddle 0.10 eV lower was passed over, for its poorer product or its other stages."]}}]}}, "inhibitor_layers": {"Cu(111)": {"form": "a layer of C₅H₇O₂ from Hacac, held by O–Cu bonds (Hacac → C₅H₇O₂* + ½ H₂)", "molecules_in_the_cell": 4, "molecules_per_nm2": 2.7, "height_Å": 4.5, "bonds_to_the_face": {"O–Cu": {"for_each_molecule": 3.8, "mean_Å": 2.13}}, "share_of_the_face_hidden_from_above": 0.86, "widest_opening_from_above_Å": 1.4, "widest_opening_with_one_missing_Å": 4.9, "energy_of_adding_the_first_eV": {"r²SCAN+rVV10": -0.77, "rev-vdW-DF2": -0.24, "optB88-vdW": -0.4, "spread": "0.53 eV (69%)"}, "loss_by_H₂": {"equation": "C₅H₇O₂* + H₂ → Hacac + H*", "reaction_energy_with_the_by_product_in_the_gas_eV": {"r²SCAN+rVV10": 0.6, "rev-vdW-DF2": 0.32, "optB88-vdW": 0.67, "spread": "0.35 eV (58%)"}, "vibrations": "calculated", "log10_rate_per_molecule_per_second": {"r²SCAN+rVV10": [-1.0, -0.3], "rev-vdW-DF2": [-2.7, -1.5, -0.7], "optB88-vdW": [-3.4, -1.2]}, "notes_on_the_results": {"doubts": ["This is of H₂'s binding. No bound state of the whole molecule was found."]}}}, "SiOCH": {"form": "a layer of C₅H₇O₂ from Hacac, held by O–Si bonds, in place of some of the face's OH (Hacac + OH* → C₅H₇O₂* + H₂O)", "doubts": ["Some of these results are doubtful; see the notes after them."], "molecules_in_the_cell": 1, "molecules_per_nm2": 0.7, "bonds_to_the_face": {"O–Si": {"for_each_molecule": 2.0, "mean_Å": 1.8}}, "share_of_the_face_hidden_from_above": 0.25, "widest_opening_from_above_Å": 8.6, "face's_protons_left_in_the_cell": {"O–H": 1}, "energy_of_adding_the_first_eV": {"r²SCAN+rVV10": 0.0, "rev-vdW-DF2": 0.04, "optB88-vdW": -0.14, "HSE06-D3(BJ)": -0.03, "ωB97M-V": -0.12, "spread": "0.18 eV"}, "notes_on_the_results": {"doubts": ["By r²SCAN+rVV10 this form wouldn't be taken up in 100 s at 100 Pa and then stay for a second, between 100 and 300 °C, so the layer may not form.", "The layer that we call full hides 25% of the face, not counting the face's own groups, and has an opening 8.6 Å wide. Molecules in another form might fill that."]}}}, "precursor_on_a_full_layer": {"Cu(111)": {"cell": "1.48 nm², with 164 atoms in the slab and its layer, 2×2 k-points and a cutoff of 540 eV", "not_searched": ["The clean face's reaction Ru(PhEt)(Et-chd) → RuC₈H₁₂* + C₈H₁₀* wasn't searched here.", "The clean face's reaction Ru(PhEt)(Et-chd) → C₁₆H₂₁Ru* + H*, by C–H scission wasn't searched here.", "The products of scission of its Ru–PhEt bond didn't keep their bonds as DFT relaxed them."], "whole_molecule": {"held_by": "no bond or hydrogen bond, going by distances", "shortest_distances_Å": {"its H to an inhibitor's C": 2.56}, "height_of_its_Ru_above_the_undisturbed_layer's_highest_heavy_atom_Å": 3.7, "bader_charge_of_the_bound_molecule_e": -0.01, "binding_energy_eV": {"r²SCAN+rVV10": -0.7, "rev-vdW-DF2": -0.65, "optB88-vdW": -0.96, "spread": "0.31 eV (44%)"}, "vibrations": "estimated", "desorption": {"log10_rate_constant_per_second": {"r²SCAN+rVV10": [12.1, "at once", "at once"], "rev-vdW-DF2": [12.6, "at once", "at once"], "optB88-vdW": [9.0, 10.9, 12.2], "spread": [3.6, null, null]}}}, "other_reactions": [{"equation": "Ru(PhEt)(Et-chd) → Ru(PhEt)* + Et-chd*", "doubts": ["Some of these results are doubtful; see the notes after them."], "r²SCAN+rVV10": {"reaction_energy_eV": -0.56}, "notes_on_the_results": {"doubts": ["Its saddle wasn't followed down to the reactants and the products.", "The search moved inhibitors by up to 3.7 Å across the face, and the energies include that. No barrier to those moves was calculated, so the layer may block more than this shows."]}}]}, "SiOCH": "It wasn't calculated, since this layer isn't shown to stay at any of these temperatures, by any of the methods."}, "precursor_on_a_layer_with_one_molecule_missing": {"Cu(111)": {"cell": "1.48 nm², with 150 atoms in the slab and its layer, 2×2 k-points and a cutoff of 540 eV", "doubts": ["Some of these results are doubtful; see the notes after them."], "not_searched": ["The clean face's reaction Ru(PhEt)(Et-chd) → RuC₈H₁₂* + C₈H₁₀* wasn't searched here.", "The clean face's reaction Ru(PhEt)(Et-chd) → C₁₆H₂₁Ru* + H*, by C–H scission wasn't searched here."], "whole_molecule": {"held_by": "no bond or hydrogen bond, going by distances", "shortest_distances_Å": {"its C to the face's Cu": 2.71}, "height_of_its_Ru_above_the_undisturbed_layer's_highest_heavy_atom_Å": 1.0, "bader_charge_of_the_bound_molecule_e": -0.01, "binding_energy_eV": {"r²SCAN+rVV10": -1.2, "rev-vdW-DF2": -0.97, "optB88-vdW": -1.38, "spread": "0.41 eV (34%)"}, "vibrations": "estimated", "desorption": {"log10_prefactor_per_second_at_250_C": 19.1, "log10_rate_constant_per_second": {"r²SCAN+rVV10": [6.2, 8.7, 10.3], "rev-vdW-DF2": [8.8, 10.8, 12.1], "optB88-vdW": [4.0, 6.9, 8.9], "spread": [4.8, 3.9, 3.2]}}}, "notes_on_the_results": {"doubts": ["The search moved inhibitors by up to 2.3 Å across the face, and the energies include that. No barrier to those moves was calculated, so the layer may block more than this shows."]}}, "SiOCH": "It wasn't calculated, since this layer isn't shown to stay at any of these temperatures, by any of the methods."}, "comparison": {"about": "These are calculated steps on ideal slabs, and no forecast of whether or where a film grows, even where the methods agree. A rule that we built on such steps called 22 of 50 published cases of selective deposition rightly (44%), where always saying “no selectivity” gets 25. What follows comes from the same states as the rates above. The precursor's uptake is how often an empty site gains it for at least a second. Where the bound molecule stays that long, every collision is assumed to count, less any that a calculated saddle before that state turns back. Otherwise it's the collisions times the chance of its likeliest reaction that leaves its central atom there. It has a range where a product can fall back or carry that atom off, or where the whole molecule, if it ignored its neighbours, would fill most sites but leaves within a second, as the further step that uses that state up takes a second or no time. Where r²SCAN+rVV10 has a by-product leave within that second, its calculated exit is the further step, and gives no range. By our own criterion the inhibitor stays where a lone molecule takes the layer's form within 100 s at 100 Pa, and then can't return to the gas within a second. A form that loses an H to a metal, or an acidic one to a bare metallic nitride's N or a metal's adsorbed O (whose hop to the metal is assumed), stays instead unless it's over 0.2 eV uphill in free energy, with that H adsorbed or gone as H₂ at 0.1 Pa, and always where we lack the H's energy. The layer is then taken to be complete, unless heat removes one of its molecules, or takes one over the top of a scission on a metal (other than a β hydrogen's), within a second, which may only thin it, and the precursor then has no rate. Nor has it where a form that wouldn't last crosses such a top, or loses one of two fragments other than H, sooner than it returns to the gas. Otherwise, where no form stays the surface is taken to be clean, though a few molecules may still break there, and where only another form does, whose layer wasn't calculated, the precursor has no rate. A layer is full by our own cut-off on what a further molecule gains, and a missing molecule's site is as it was before the inhibitor came. Further bonds, cross-links and reactions of a molecule's leftover ligands are left out, and only a few sorts of loss were searched. A form that has given off a by-product is assumed not to return, though on a hydroxylated oxide it might, by taking a neighbouring OH's proton.", "the_inhibitor's_fate": {"Cu(111)": {"note": "These leave out its decomposition, which has no calculated rate.", "r²SCAN+rVV10": ["stays unless it decomposes", "stays unless it decomposes", "stays unless it decomposes"], "rev-vdW-DF2": ["doesn't stay", "doesn't stay", "doesn't stay"], "optB88-vdW": ["reacts too slowly to stay", "stays only if its by-product can't return", "doesn't stay"]}, "SiOCH": {"r²SCAN+rVV10": ["reacts too slowly to stay", "reacts too slowly to stay", "reacts too slowly to stay"], "rev-vdW-DF2": ["reacts too slowly to stay", "reacts too slowly to stay", "reacts too slowly to stay"], "optB88-vdW": ["reacts too slowly to stay", "reacts too slowly to stay", "reacts too slowly to stay"], "HSE06-D3(BJ)": ["reacts too slowly to stay", "reacts too slowly to stay", "reacts too slowly to stay"], "ωB97M-V": ["reacts too slowly to stay", "reacts too slowly to stay", "reacts too slowly to stay"]}}, "log10_of_the_precursor's_uptake_on_Cu(111)_over_that_on_SiOCH": {"without the inhibitor": {"r²SCAN+rVV10": ["11.5 to 13.6", "10.0 to 14.1", "8.8 to 14.5"], "rev-vdW-DF2": ["8.1 to 10.7", "6.4 to 11.0", "5.4 to 11.5"], "optB88-vdW": ["7.3 to 9.3", "6.5 to 10.7", "5.1 to 10.8"], "spread": [4.3, 3.6, 3.7]}}, "at_250_C": {"the inhibitor": "By r²SCAN+rVV10, on Cu(111) the inhibitor stays unless it decomposes, and on SiOCH it reacts too slowly to stay. On Cu(111) the layer's form lasts only if the H that it loses is carried off. On Cu(111) H₂ removes a better-held molecule of the layer in about 10^1 s (C₅H₇O₂* + H₂ → Hacac + H*, +0.6 eV). What that leaves can differ from the calculated gap. On Cu(111) no rate is given for the layer's loss by heat. On SiOCH the inhibitor would react in about 10^4.7 s, so a longer dose or a slightly lower barrier would leave some of it. On SiOCH the inhibitor's own barrier is rough, as its top is no saddle. By rev-vdW-DF2, on Cu(111) it doesn't stay.", "without the inhibitor": "By r²SCAN+rVV10, on Cu(111) the precursor is taken up by reacting (Ru(PhEt)(Et-chd) → Ru(PhEt)* + Et-chd*), at about 10^3 s⁻¹. On Cu(111) part of that reaction's way has no calculated top, so the rate may be too high. On SiOCH the precursor is taken up by reacting (O–H* + Ru(PhEt)(Et-chd) → O–Ru(PhEt)(Et-chd·H)* (one of its paths)), at under 10^-10 s⁻¹, or at about 10^-7 s⁻¹ if the product of another path (O–H* + Ru(PhEt)(Et-chd) → O–Ru(Et-chd)(PhEt·H)*), which can fall back, is used up at once. On SiOCH that reaction may have an easier way than the one that is given, so the rate may be too low. On SiOCH the uptake leaves out one more reaction, which has no sound top, and is probably slower. Its calculated uptake is at least tenfold faster on Cu(111) by all 3 methods."}}, "run_times": {"about": "Measured hours of all the calculations that this pair draws on, most of which other records share. A card is a GPU.", "programs": ["dft", "dft", "PET-MAD-S 1.6.0", "dft-python", "simple-dftd3 1.7"], "r²SCAN+rVV10": {"core_hours": 4077.28, "card_hours": 0.97}, "rev-vdW-DF2": {"core_hours": 375.93}, "optB88-vdW": {"core_hours": 442.15}, "HSE06-D3(BJ)": {"core_hours": 3.72, "card_hours": 0.12}, "ωB97M-V": {"core_hours": 13.11, "card_hours": 0.29}, "searches, and other runs": {"core_hours": 937.81, "card_hours": 0.31}}}